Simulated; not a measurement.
{"material": "amorphous Si₉₅Al₅ oxynitride with 24% N", "nominal_atomic_percent": {"Al": 1.81, "N": 15.32, "O": 48.5, "Si": 34.38}, "how_its_cells_were_made": "The learned potential PET-MAD-S 1.6 cooled 6 melts of about 103 atoms (starting temperature 3900 to 4500 K) at 87 to 99 K/ps, with its pressure corrected to DFT's, to 45% of their starting temperature, and then to 300 K in a few ps. VASP, in r²SCAN+rVV10 without spin, then relaxed each glass's atoms and volume at 0 K. Springs kept the hot anions from pairing. So fast a quench leaves more disorder than a real glass has, and the composition may really crystallise or unmix.", "cell": "Number 5 of 6. One cell's values scatter about the glass's.", "atoms_in_the_cell": {"Al": 2, "N": 16, "O": 51, "Si": 36}, "structure": {"method": "A learned potential's quench, last relaxed in r²SCAN+rVV10 by our DFT code.", "cubic_cell_side_angstrom": 11.352, "positions_angstrom": {"Al": [[0.94, 7.0, 4.23], [7.6, 6.06, 2.13]], "N": [[7.35, 4.64, 3.32], [3.95, 7.48, 8.6], [5.01, 5.96, 4.5], [11.33, 6.97, 0.66], [11.01, 2.1, 2.8], [1.24, 2.76, 7.23], [6.32, 1.7, 9.93], [2.41, 6.02, 3.61], [2.35, 5.19, 7.91], [1.15, 0.44, 10.74], [8.37, 0.95, 8.1], [10.89, 0.44, 6.89], [4.28, 3.5, 9.07], [2.11, 1.19, 5.47], [1.61, 3.11, 9.91], [11.27, 5.66, 3.34]], "O": [[4.87, 8.14, 10.98], [1.9, 0.08, 8.1], [8.91, 4.96, 7.91], [10.01, 10.93, 0.41], [6.66, 6.47, 0.76], [0.67, 10.69, 1.96], [4.6, 0.44, 4.48], [10.78, 1.82, 9.09], [3.67, 3.42, 6.26], [3.1, 9.84, 9.89], [5.65, 7.77, 6.51], [8.63, 10.29, 6.31], [3.1, 7.29, 6.07], [7.32, 5.49, 5.95], [4.35, 6.64, 1.85], [3.04, 1.71, 2.87], [3.52, 1.09, 9.86], [8.79, 2.29, 4.38], [6.8, 6.42, 8.46], [10.2, 7.25, 7.97], [6.72, 10.3, 3.78], [6.83, 0.73, 5.72], [11.25, 4.87, 8.8], [2.16, 8.59, 1.66], [1.34, 7.89, 7.92], [10.21, 11.27, 4.44], [6.44, 10.84, 8.06], [8.54, 2.76, 1.8], [7.72, 10.78, 10.42], [1.47, 3.73, 4.66], [5.94, 8.75, 1.85], [4.79, 8.59, 4.27], [10.95, 9.19, 6.25], [9.12, 8.62, 10.96], [6.7, 3.74, 7.93], [10.67, 2.19, 0.17], [4.2, 4.12, 2.69], [2.58, 10.5, 3.62], [3.59, 2.84, 0.44], [0.57, 9.29, 11.07], [10.05, 10.55, 9.21], [2.36, 7.42, 10.7], [9.42, 6.16, 10.21], [7.13, 7.26, 3.63], [0.71, 8.65, 3.78], [0.37, 6.73, 5.84], [4.89, 5.47, 7.25], [1.73, 3.85, 2.03], [9.17, 6.59, 1.52], [6.57, 1.76, 3.32], [10.42, 4.4, 1.16]], "Si": [[7.38, 5.17, 7.54], [0.0, 7.79, 6.96], [7.14, 0.44, 9.28], [6.18, 0.47, 4.27], [3.03, 0.62, 4.1], [1.53, 9.6, 2.8], [2.42, 11.29, 9.64], [3.16, 3.07, 1.99], [3.57, 8.29, 10.04], [6.17, 8.8, 3.43], [7.74, 2.92, 3.21], [9.2, 10.2, 10.57], [3.97, 5.68, 3.13], [1.18, 1.01, 6.97], [1.3, 8.01, 0.4], [1.35, 4.71, 3.37], [1.19, 4.0, 8.44], [0.28, 10.74, 0.41], [10.07, 1.43, 3.9], [5.37, 6.92, 7.87], [0.4, 1.95, 10.39], [6.68, 5.71, 4.49], [3.8, 4.34, 7.61], [9.75, 7.22, 0.01], [10.19, 2.84, 1.56], [4.55, 7.4, 5.35], [10.19, 10.56, 5.94], [9.97, 5.83, 8.72], [3.24, 2.65, 10.22], [5.86, 2.91, 9.02], [10.73, 5.82, 1.81], [10.0, 0.62, 8.36], [7.54, 11.33, 6.95], [2.6, 6.91, 7.61], [2.18, 2.9, 5.8], [5.42, 7.47, 0.98]]}}, "density": {"method": "The volume that VASP's r²SCAN+rVV10 gave after the learned potential's quench.", "known_error": "It was 4% from the measured density (root mean square) in 45 oxide glasses and dense films.", "g_per_cm3": 2.39}, "thermal_conductivity": {"method": "Calculated by the harmonic theory of Allen and Feldman, in r²SCAN+rVV10 without spin, by our plane-wave PAW DFT code. That relaxed the cell's atoms again at its volume, to 0.003 eV/Å, and found its force constants by perturbation theory, at 500 eV and Γ. They were interpolated to 4×4×4 wavevectors, with the long-ranged forces of the Born charges. A mode's diffusivity sums its couplings to the others by the heat flux, and we gave that sum's delta function a Gaussian's standard deviation of 1.5 meV, which is four spacings of the lower half of the modes. The modes have Bose–Einstein statistics, and the structure is frozen at every temperature. Anharmonicity, the long free paths of sound waves, any electrons' heat and a film's interfaces are left out.", "known_error": "It usually reads low, and it failed its check on films. For about 55 bulk oxide glasses at room temperature, it gave a median 0.8 of the measured value, and 0.65 to 1.1 for eight in ten. About a quarter of those were measured as diffusivities, which we multiplied by our own heat capacities. For 19 oxide and nitride films the median was 0.8 too, but that range was 0.5 to 1.6, and it predicted the changes between one laboratory's films no better than assuming none. In–Zn and In–Ga–Zn oxides read 0.45 to 0.75, and no oxide of Hf or Zr could be checked. Other temperatures are nearly unchecked, and the cold values can be much lower still, as Si₃N₄'s was at 100 K.", "at_300_k_w_per_m_k": 0.926, "along_x_y_and_z_at_300_k_w_per_m_k": [0.801, 1.0, 0.974], "by_temperature_w_per_m_k": {"100 K": 0.417, "150 K": 0.609, "200 K": 0.747, "250 K": 0.848, "300 K": 0.926, "400 K": 1.03, "500 K": 1.1, "600 K": 1.15}}, "dielectric_response": {"method": "Perturbation theory in r²SCAN+rVV10 by our DFT code, on a shifted 2×2×2 mesh, with the ions' part from the harmonic modes at Γ. One soft mode can dominate that part in a cell.", "known_error": "These weren't themselves checked against measurements. In 356 oxide cells both constants were a median 2% above those of a method in VASP, whose static constant erred by about 25% against measured oxides. That one was 1.6 to 1.8 times too high for five of nine films with much La or Zr, and only 0.4 to 0.6 of the four highest measured constants, those of Nb₂O₅, SrTa₂O₆, LaLuO₃ and a bismuth borate.", "electronic_dielectric_constant": 2.5, "static_dielectric_constant": 4.6, "mean_born_charges_e": {"Al": 2.59, "N": -1.96, "O": -1.7, "Si": 3.14}}, "run_times": ["r²SCAN+rVV10 relaxation, perturbation theory with a field and Allen–Feldman sums in our DFT code (105 atoms): 419 s on 16 vCPUs (AMD EPYC)."]}